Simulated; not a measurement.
{"formula": "Cs4Ga5Al", "space_group": "C2", "property": "band gap", "method": {"name": "HSE06, without phonons or spin–orbit coupling, but for the values that name the coupling", "program": "dft", "known_error": "In our tests on 27 semiconductors to which it gave under 1 eV, HSE06 missed the measured gap by 0.2 eV on average."}, "notes": ["HSE06's band edges were sought on its k-mesh, at points where the ground state's bands lie at or near their edges, and where its own levels pointed to a narrower gap. So a place that symmetry doesn't fix is usually taken from those bands, and is only rough.", "Coordinates of k are in the reciprocal axes of the conventional cell."], "structure": {"cell": {"a": 16.777, "b": 6.177, "c": 12.327, "beta": 131.02}, "sites": [["Cs", "4c", 0.1052, 0, 0.3641], ["Cs", "4c", 0.2279, 0.4974, 0.8324], ["Ga", "2a", 0, 0.8055, 0], ["Ga", "4c", 0.0511, 0.5094, 0.9211], ["Ga", "4c", 0.1538, 0.4991, 0.2043], ["Al", "2a", 0, 0.2065, 0]], "relaxed_in": "r²SCAN", "starting_structure": "a calculated one from the Alexandria database"}, "values": {"band_gap_eV": 0.56, "gap_type": "indirect", "valence_top_at": "near k = (0, 0.52, 0)", "conduction_bottom_at": "zone-boundary point k = (0, 0, 0.5)", "least_direct_gap_eV": 0.82, "least_direct_gap_at": "near k = (0.64, 0.12, −0.54)", "band_gap_with_spin_orbit_eV": 0.56}, "ground_state": {"method": "r²SCAN", "program": "dft", "energy_above_hull_meV_per_atom": 53, "band_gap_eV": 0.38, "magnetic_order": "none"}, "notes_on_the_results": {"notes": ["Spin–orbit coupling doesn't change the gap in r²SCAN on this structure, and so is taken not to change HSE06's."]}, "run_times": {"this_property": ["HSE06 single point with band energies (10 atoms, 36 k-points, bands at 8 k-points): 33 s on 32 vCPUs (Intel Xeon).", "r²SCAN+SOC single point with band energies (10 atoms, 36 k-points, with a search for the band edges over many further k-points): 2.8 min on 16 vCPUs (Intel Xeon).", "Together these used 63 vCPU-minutes.", "Of these, the runs added for a study of the band edges with spin–orbit coupling (methods run: r²SCAN+SOC) used 45 vCPU-minutes.", "A calculation may also rest on runs that weren't added for it."]}}